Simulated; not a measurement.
{"formula": "InSiTe", "space_group": "R-3m", "property": "one free layer's structure and bands, and the energy to peel it off the crystal", "method": {"name": "r²SCAN+rVV10, with HSE06 for the gap that is marked so", "program": "dft", "known_error": "In our tests its exfoliation energies lay within the wide scatter of measurements for three crystals and 35% under the one measurement for a fourth, the gaps of 11 monolayers were on average a fifth narrower than tunnelling spectra give on a substrate (which itself narrows them), and the ionisation energies of three dichalcogenides were within 0.15 eV of the usual values on a substrate, so that with the narrow gaps their affinities came out 0.4 to 0.6 eV too large, while wide-gap BN's ionisation energy was 1.5 eV too small. Those tests were all without HSE06."}, "notes": ["The layer's other figures leave out spin–orbit coupling.", "The shortest contact between the crystal's layers is Te–Te.", "The layer was relaxed with about 14 Å of vacuum between its images, keeping its symmetry, and wasn't tested for distortions or unstable vibrations. Its cell is converged to about 0.3% by its stress, with any steps made between relaxations in fixed cells.", "The space group and the ground state are the bulk crystal's, as are the sizes of the errors in the later notes, though their warnings about the method hold for the layer too.", "The remaining notes are on the crystal's structure and ground state.", "Without spin–orbit coupling, a narrow gap in r²SCAN+rVV10 of a compound of Sb, Te, Hg or Tl can be too wide as well as too narrow.", "With spin–orbit coupling a gap in r²SCAN+rVV10 is usually too narrow, so it needn't be nearer the real one than the gap without."], "caution": "Some of these results are doubtful; see the notes after them.", "structure": {"free_layer": {"layer_group_in_its_standard_setting": "p-3m1", "cell": {"a": 4.104, "b": 4.104, "gamma": 120.0}, "columns": ["element", "x", "y", "height_Å"], "atoms": [["In", 0.3333, 0.6667, -2.933], ["In", 0.6667, 0.3333, 2.933], ["Si", 0.3333, 0.6667, -0.349], ["Si", 0.6667, 0.3333, 0.349], ["Te", 0.0, 0.0, -4.417], ["Te", 0.0, 0.0, 4.417]], "relaxed_in": "r²SCAN+rVV10"}, "bulk_crystal": {"cell": {"a": 4.104, "c": 36.788}, "sites": [["In", "6c", 0, 0, 0.2463], ["Si", "6c", 0, 0, 0.1761], ["Te", "6c", 0, 0, 0.3799]], "relaxed_in": "r²SCAN+rVV10", "starting_structure": "a guess, made by putting other elements into a structure that a learned potential had relaxed, and scaling its cell"}}, "values": {"exfoliation_energy_meV_per_Å2": 16.4, "exfoliation_energy_meV_per_atom": 40, "layer_band_gap_eV": 1.2, "layer_gap_is_direct": true, "layer_valence_top_at": "Γ", "layer_conduction_bottom_at": "Γ", "layer_band_gap_hse06_eV": 1.53, "layer_band_gap_with_spin_orbit_eV": 0.91, "layer_ionisation_energy_eV": 5.42, "layer_electron_affinity_eV": 4.22, "layer_magnetic_order": "none", "layer_thickness_between_outermost_nuclei_Å": 8.83, "layer_strain_when_freed_percent": 0.0, "layer_spacing_in_the_crystal_Å": 12.26, "shortest_contact_between_layers_Å": 4.16}, "ground_state": {"method": "r²SCAN+rVV10", "program": "dft", "energy_above_hull_meV_per_atom": 100, "magnetic_order": "none"}, "notes_on_the_results": {"notes": ["Where the edges lie is less sure than the gap, since other valleys may come close.", "In HSE06, by the DFT code, at the same positions and without spin–orbit coupling, the layer's gap is 1.53 eV, direct or nearly so. The crystal's gap in HSE06 is 0.91 eV.", "In the DFT code's r²SCAN+rVV10, the layer's gap is 0.91 eV with spin–orbit coupling and 1.20 eV without.", "The remaining notes are on the crystal's structure and ground state.", "The crystal's relaxation moved far from the starting structure."]}, "run_times": {"this_property": ["r²SCAN+rVV10 single point, 8 runs (6 atoms): from 7 s (25 k-points, cell with vacuum) to 16 s (192 k-points) on 4 vCPUs, summing to 88 s.", "r²SCAN+rVV10 relaxation in a fixed cell (6 atoms, 64 k-points, cell with vacuum, 4 steps): 10 s on 4 vCPUs (Intel Xeon).", "r²SCAN+rVV10 single point with band energies, 4 runs (6 atoms, 36 k-points, cell with vacuum): from 7 s (bands at 9 k-points) to 10 s (bands at 32 k-points) on 4 vCPUs, summing to 35 s.", "HSE06 single point with band energies, 2 runs (6 atoms): 21 s (100 k-points, bands at 1 k-point) and 27 s (98 k-points, bands at 2 k-points, cell with vacuum) on 16 vCPUs (AMD EPYC).", "r²SCAN+rVV10+SOC single point with band energies, 2 runs (6 atoms, 25 k-points, cell with vacuum): 7 s (with a search for the band edges over many further k-points) and 9 s (bands at 9 k-points) on 16 vCPUs (AMD EPYC).", "Together these used 26 vCPU-minutes."]}}